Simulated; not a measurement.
{"formula": "ZnMnF4", "space_group": "Cc", "property": "magnetic ground state among collinear orders", "method": {"name": "r²SCAN+U (U = 1.7 eV on Mn)", "program": "dft", "known_error": "On oxides and halides with a U in our tests, it told rightly whether a magnet has a net moment or is an antiferromagnet in 158 of 184, missed measured ordered moments by 0.3 μB on average, and gave an order to 10 of 11 that really have none. Its competing phases and elements may have used any of our builds. Put on one zero, their energies agreed within 0.13 meV per atom in nine of ten, but about one magnetic run in fifty ended in another state."}, "notes": ["The moments are spins alone, and a site's is that within a sphere whose radius is about 0.4 of its atom's shortest bond.", "In our tests on five chlorides and bromides, the gap in r²SCAN with a U was up to 1.5 eV too narrow. We have tested no fluoride, whose gap may be several eV too narrow."], "caution": "Some of these results are doubtful; see the notes after them.", "values": {"magnetic_order": "antiferromagnetic", "kind_of_order_is_decided_in_this_method": true, "net_moment_μB_per_formula_unit": 0.0, "site_moments_μB": {"Mn": [4.24, -4.24]}, "list_of_orders": [{"order": "spins opposed in all of the Mn–Mn pairs at 3.59 Å, all at 3.78 Å, none at 5.12 Å, none at 5.16 Å and all at 6.15 Å", "energy_meV_per_magnetic_atom": -4.0}, {"order": "the ground state's order (spins opposed in all of the Mn–Mn pairs at 3.59 Å, all at 3.78 Å, none at 5.12 Å, all at 5.16 Å and none at 6.15 Å)", "energy_meV_per_magnetic_atom": -3.8}, {"order": "spins opposed in all of the Mn–Mn pairs at 3.59 Å, none at 3.78 Å, none at 5.12 Å, half at 5.16 Å and half at 6.15 Å", "energy_meV_per_magnetic_atom": -2.4}, {"order": "spins opposed in half of the Mn–Mn pairs at 3.59 Å, half at 3.78 Å, all at 5.12 Å, all at 5.16 Å and half at 6.15 Å", "energy_meV_per_magnetic_atom": -2.1}, {"order": "parallel spins", "energy_meV_per_magnetic_atom": 0}]}, "structure": {"cell": {"a": 11.104, "b": 5.285, "c": 5.126, "beta": 112.26}, "sites": [["Zn", "4a", 0, 0.2049, 0], ["Mn", "4a", 0.2447, 0.2375, 0.7686], ["F", "4a", 0.12, 0.0572, 0.3917], ["F", "4a", 0.1421, 0.4306, 0.9992], ["F", "4a", 0.3678, 0.0923, 0.5631], ["F", "4a", 0.3992, 0.405, 0.0909]], "relaxed_in": "r²SCAN+U (U = 1.7 eV on Mn)", "starting_structure": "a calculated one from the Materials Project"}, "ground_state": {"method": "r²SCAN+U", "program": "dft", "energy_above_hull_meV_per_atom": 49}, "notes_on_the_results": {"notes": ["By their coarse meshes of k-points, the list's energies can be several meV off.", "The crystal's relaxation began in space group P1 with 12 atoms in the primitive cell, and ended within 0.03 Å of the higher symmetry of space group Cc.", "Another structure of this formula, one from Alexandria in space group P2_1/c, lies 46 meV per atom below the crystal.", "Spins are opposed in all of the Mn–Mn pairs at 3.59 Å and in all at 3.78 Å. The spins form alternating (001) layers, 2.4 Å apart.", "No state is clearly lower than this one, of those found from nine collinear starts. The list's distances and energies, per Mn, are from rougher runs with fewer k-points, on the structure relaxed from parallel spins. With the two compared states relaxed and with the full k-points, this state lies 3.9 meV per Mn below parallel spins. The list leaves out further states, from −2.1 up."]}}